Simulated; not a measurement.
{"formula": "C15H17Cl2NO", "space_group": "Cc", "property": "spin–orbit splittings at the band edges", "method": {"name": "r²SCAN with spin–orbit coupling", "program": "dft", "known_error": "In our tests on 11 semiconductors with no atom heavier than tellurium, r²SCAN's split-off energies were typically 5% under the measured ones (in Carrier and Wei, arXiv:cond-mat/0403409), while its gaps are usually too narrow, and its spin splittings have had only one test against measurement (Sakano et al., arXiv:1205.3005)."}, "notes": ["The bands, and so the gap, were made self-consistent with spin–orbit coupling, with no atom moved.", "Coordinates of k are in the reciprocal axes of the conventional cell.", "The remaining notes are on the crystal's structure and ground state.", "In a crystal of molecules, the gap in r²SCAN+rVV10 was typically 35 to 45% narrower than by G₀W₀ in our tests."], "values": {"r²SCAN_gap_without_the_coupling_eV": 3.52, "r²SCAN_gap_with_the_coupling_eV": 3.52, "valence_top_at": "zone-boundary point k = (0.5, 0.5, 0)", "conduction_bottom_at": "Γ", "valence_spin_splitting_meV": 0, "valence_spin_splitting_coefficient_α_eV_Å": "under 0.05", "conduction_spin_splitting_meV": 0, "conduction_spin_splitting_coefficient_α_eV_Å": "under 0.05"}, "structure": {"cell": {"a": 15.398, "b": 13.249, "c": 6.534, "beta": 92}, "sites": [["C", "4a", 0, 0.0715, 0], ["C", "4a", -0.0007, 0.3663, 0.4708], ["C", "4a", 0.0551, 0.1901, 0.2544], ["C", "4a", 0.0672, 0.13, 0.0826], ["C", "4a", 0.0957, 0.354, 0.438], ["C", "4a", 0.1263, 0.2568, 0.3393], ["C", "4a", 0.1368, 0.3579, 0.2334], ["C", "4a", 0.1867, 0.1594, 0.6218], ["C", "4a", 0.2542, 0.1506, 0.2979], ["C", "4a", 0.2727, 0.1279, 0.7231], ["C", "4a", 0.3391, 0.1225, 0.4077], ["C", "4a", 0.4064, 0.3664, 0.7595], ["C", "4a", 0.4193, 0.4264, 0.5888], ["C", "4a", 0.4605, 0.2371, 0.0204], ["C", "4a", 0.4738, 0.3079, 0.8445], ["H", "4a", 0.0103, 0.0255, 0.866], ["H", "4a", 0.1293, 0.1306, 0.0099], ["H", "4a", 0.1392, 0.3812, 0.5601], ["H", "4a", 0.1454, 0.0921, 0.5941], ["H", "4a", 0.1525, 0.2103, 0.7235], ["H", "4a", 0.2201, 0.0804, 0.2534], ["H", "4a", 0.2629, 0.0823, 0.8597], ["H", "4a", 0.2667, 0.1934, 0.159], ["H", "4a", 0.3099, 0.1958, 0.7659], ["H", "4a", 0.3431, 0.3646, 0.8275], ["H", "4a", 0.3767, 0.0723, 0.3124], ["H", "4a", 0.3661, 0.4709, 0.524], ["H", "4a", 0.3769, 0.1907, 0.446], ["H", "4a", 0.3913, 0.2311, 0.0496], ["H", "4a", 0.4659, 0.1026, 0.8342], ["H", "4a", 0.4918, 0.2665, 0.1616], ["H", "4a", 0.4901, 0.08, 0.0949], ["O", "4a", 0.3226, 0.0677, 0.5903], ["N", "4a", 0.2034, 0.2132, 0.4324], ["Cl", "4a", 0.0732, 0.3838, 0.0096], ["Cl", "4a", 0.241, 0.4115, 0.2196]], "relaxed_in": "r²SCAN+rVV10", "starting_structure": "a measured one from the Crystallography Open Database"}, "ground_state": {"method": "r²SCAN+rVV10", "program": "dft", "energy_above_hull_meV_per_atom": 247, "magnetic_order": "none"}, "notes_on_the_results": {"notes": ["Without the coupling, neither edge is a threefold level that lies clear of the other bands, so no split-off energy is given.", "Spins at the valence edge: the band's two branches lie within 1 meV of each other. Near the zone-boundary point k = (0.5, 0.5, 0) they have no splitting that is linear in k, or one with a coefficient under 0.05 eV Å.", "Spins at the conduction edge: the band's two branches lie within 1 meV of each other. Near Γ they have no splitting that is linear in k, or one with a coefficient under 0.05 eV Å.", "The remaining notes are on the crystal's structure and ground state.", "Its volume ends 5% smaller than in the measured structure from which it began. The calculation leaves out thermal and zero-point expansion."]}, "run_times": {"this_property": ["r²SCAN single point, 2 runs (72 atoms): 16 s (16 k-points) and 35 s (64 k-points) on 16 vCPUs (Intel Xeon).", "r²SCAN single point with band energies, 2 runs (72 atoms, 16 k-points): 23 s (bands at 39 k-points) and 28 s (bands at 12 k-points) on 16 vCPUs.", "r²SCAN+SOC single point with band energies (72 atoms, 16 k-points, with a search for the band edges over many further k-points): 3.8 min on 16 vCPUs (Intel Xeon).", "Together these used 88 vCPU-minutes."]}}